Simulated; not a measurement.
{"formula": "CdC4N2H4Cl2", "space_group": "C2/m", "property": "Seebeck coefficient against doping and temperature", "of": {"carriers": "electrons"}, "method": {"name": "Boltzmann equation at a constant relaxation time, on r²SCAN's bands with spin–orbit coupling and without rVV10", "program": "The DFT code and BoltzTraP2 26.3.1", "known_error": "In our only tests with gaps over 1 eV in r²SCAN, on three oxides and TiCoSb, whose gaps reach 2.2 eV, it fell short of all 14 measured coefficients, typically by a third."}, "notes": ["BoltzTraP2 interpolated the bands from 238 k-points that symmetry leaves distinct, and misses further points near the edges by about 1 meV.", "Each mass is that of one parabolic band with as many electrons and the same conductivity or Seebeck coefficient.", "The values without an axis are for grains of all orientations side by side. In so low a symmetry the axes are the conductivity's principal ones, which are found anew at each doping and temperature.", "While one sign of carrier conducts, the coefficient depends on how the relaxation time changes with energy, and not on its length. The second set of values has scattering in proportion to the density of states, which in doped crystals missed measurements by more, nearly always falling short, and sometimes had the wrong sign.", "The highest power factor is sought among the dopings of 10¹⁷ to 10²¹ per cm³ that give the coefficient the carriers' own sign, and leave the Fermi level within 0.5 eV of the gap.", "Doping only moves the Fermi level in the static crystal's bands, which is crude at 10²¹ per cm³. Phonon drag and polarons are left out, and whether the crystal can be so doped or so heated isn't calculated.", "The remaining notes are on the crystal's structure and ground state.", "The gap in r²SCAN+rVV10 is typically 20 to 30% too narrow, by our tests."], "values": {"net_doping_per_cm3": [1e+18, 1e+19, 1e+20, 1e+21], "seebeck_coefficient_microvolt_per_K": {"300 K": [-575, -378, -190, -53], "600 K": [-666, -468, -273, -99], "900 K": [-715, -516, -319, -132]}, "seebeck_coefficient_with_scattering_by_density_of_states_microvolt_per_K": {"300 K": [-516, -319, -136, 0], "600 K": [-604, -405, -211, -37], "900 K": [-656, -458, -261, -76]}, "seebeck_coefficient_by_axis_microvolt_per_K": {"best conducting": {"300 K": [-572, -374, -186, -46], "600 K": [-656, -458, -262, -94], "900 K": [-706, -508, -312, -141]}, "second": {"300 K": [-575, -377, -189, -74], "600 K": [-695, -497, -303, -122], "900 K": [-742, -544, -346, -134]}, "third": {"300 K": [-585, -388, -201, -44], "600 K": [-656, -458, -262, -78], "900 K": [-697, -498, -301, -106]}}, "conductivity_over_relaxation_time_1e18_per_ohm_m_s": {"300 K": [0.014, 0.14, 1.4, 9.2], "600 K": [0.01, 0.1, 1.0, 7.2], "900 K": [0.0075, 0.075, 0.73, 5.6]}, "conductivity_over_relaxation_time_by_axis_1e18_per_ohm_m_s": {"best conducting": {"300 K": [0.023, 0.23, 2.2, 14], "600 K": [0.016, 0.16, 1.6, 11], "900 K": [0.011, 0.11, 1.1, 8.3]}, "second": {"300 K": [0.0099, 0.099, 0.94, 7.5], "600 K": [0.0081, 0.08, 0.79, 6.5], "900 K": [0.0067, 0.067, 0.65, 5.3]}, "third": {"300 K": [0.0094, 0.094, 0.92, 6.1], "600 K": [0.0071, 0.07, 0.67, 4.5], "900 K": [0.0047, 0.047, 0.45, 3.3]}}, "fermi_level_above_the_conduction_band_bottom_eV": {"300 K": [-0.11, -0.05, 0.02, 0.15], "600 K": [-0.29, -0.17, -0.04, 0.12], "900 K": [-0.49, -0.31, -0.13, 0.08]}, "conductivity_mass_in_electron_masses": {"300 K": [2.0, 2.0, 2.1, 3.1], "600 K": [2.7, 2.7, 2.8, 3.9], "900 K": [3.8, 3.8, 3.9, 5.0]}, "seebeck_mass_in_electron_masses": {"300 K": [1.9, 1.9, 1.9, 1.8], "600 K": [1.9, 1.9, 1.9, 1.8], "900 K": [1.9, 1.8, 1.8, 1.7]}, "highest_power_factor_over_relaxation_time_1e10_W_per_m_K2_s": {"300 K": 5.1, "600 K": 9.6, "900 K": 11}, "doping_at_that_power_factor_per_cm3": {"300 K": 2e+20, "600 K": 3e+20, "900 K": 5e+20}, "seebeck_coefficient_at_that_power_factor_microvolt_per_K": {"300 K": -149, "600 K": -175, "900 K": -186}, "gap_of_these_bands_eV": 2.83}, "structure": {"cell": {"a": 11.722, "b": 7.524, "c": 3.725, "beta": 94.37}, "sites": [["Cd", "2a", 0, 0, 0], ["C", "8j", 0.0912, 0.4078, 0.9104], ["N", "4g", 0, 0.3164, 0], ["H", "8j", 0.1647, 0.3332, 0.8348], ["Cl", "4i", 0.1578, 0, 0.537]], "relaxed_in": "r²SCAN+rVV10", "starting_structure": "a measured one from the Crystallography Open Database"}, "ground_state": {"method": "r²SCAN+rVV10", "program": "dft", "energy_above_hull_meV_per_atom": 196, "magnetic_order": "none"}, "notes_on_the_results": {"notes": ["The bands have a gap of 2.83 eV, against a gap of 2.83 eV without spin–orbit coupling.", "Within 0.3 eV of their bottom, the conduction bands have minima at the zone-boundary point k = (1, 0, −0.5) (one valley). Here k is in the reciprocal axes of the conventional cell. Valleys with a barrier of under 15 meV between them count as one."]}, "run_times": {"this_property": ["r²SCAN single point, 2 runs (13 atoms): 7 s (54 k-points) and 14 s (240 k-points) on 4 vCPUs (AMD EPYC).", "r²SCAN single point with band energies (13 atoms, 54 k-points, bands at 118 k-points): 6 s on 16 vCPUs (AMD EPYC).", "r²SCAN single point with band energies, 2 runs (13 atoms, 54 k-points): 6 s (bands at 35 k-points) and 6 s (bands at 15 k-points) on 4 vCPUs (AMD EPYC).", "r²SCAN+SOC single point with band energies, 2 runs (13 atoms, 54 k-points): 8 s (bands at 74 k-points) and 15 s (bands at 204 k-points) on 16 vCPUs (AMD EPYC).", "BoltzTraP2, band interpolation and Boltzmann transport (13 atoms, 8 bands, 238 irreducible k-points): 4 s on 4 vCPUs (AMD EPYC).", "BoltzTraP2, band interpolation and search for valleys (13 atoms, 8 bands, 238 irreducible k-points): 2 s on 4 vCPUs (AMD EPYC).", "Together these used 10 vCPU-minutes."]}}